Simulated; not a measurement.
{"formula": "SrMg2S3", "space_group": "P-3m1", "property": "point defect", "of": {"defect": "interstitial Mg"}, "method": {"name": "r²SCAN supercell at one k-point, searched from several starting structures in PBEsol, corrected for its size, and set against HSE06's band edges", "program": "VASP 6.6.1, with our DFT code for the band edges and the permittivity, and pydefect 0.10.1 for the correction"}, "notes": ["Charges from +2 to 0 were calculated, in a supercell of 54 atoms whose images lie 11.6 Å apart. There, at one mean-value k-point, away from Γ, VASP relaxed six defect structures with PBEsol, and then, with r²SCAN, the best at each charge that the defect held. A relaxation stops, often at its first step in the second functional, once it is predicted to gain under 4 meV more in the first or 8 meV in the second, and that gain is counted. One that runs out of steps may have up to 50 meV left. The size correction (after Kumagai and Oba) uses a static permittivity of 13.7 to 15.2 by axis.", "Only its likeliest places were calculated, so a lower one may have been missed. Only the nearest neighbours are listed, so longer bonds may be left out. HSE06 often makes so wide a gap too narrow, by a few tenths of an eV or, in the widest, by over 2 eV, so levels may lie further from one edge or both than is given, and one just inside the true gap may be missed. The edges' error also passes into the formation energies of charged states, and of those with a shallow or localised carrier.", "The remaining notes are on the crystal's structure and ground state.", "The gap in r²SCAN is typically 20 to 30% too narrow, by our tests."], "caution": "Some of these results are doubtful; see the notes after them.", "values": {"host_band_gap_eV": 3.54, "stable_charges": [2, 1, 0], "further_charges_may_be_stable": true, "transition_levels": [{"charges": "+2/+1", "above_valence_band_eV": 3.42, "below_conduction_band_eV": 0.12, "kind": "shallow donor"}, {"charges": "+1/0", "above_valence_band_eV": 3.5, "below_conduction_band_eV": 0.03, "kind": "shallow donor"}], "formation_energy_with_fermi_level_at_valence_band_top_eV": {"+2": -2.65, "+1": 0.77, "0": 4.27}, "formation_energy_with_fermi_level_in_mid_gap_eV": 0.89, "growth_for_these_energies": {"favours_the_defect": "most", "chemical_potentials_from_elements_at_0_K_eV": {"Mg": 0.0}, "in_equilibrium_with": ["the phases into which the crystal would decompose, in its place", "elemental Mg"]}, "opposite_growth": {"chemical_potentials_from_elements_at_0_K_eV": {"Mg": -3.35}, "in_equilibrium_with": ["the phases into which the crystal would decompose, in its place", "elemental S", "solid MgS from the Materials Project"], "adds_to_formation_energy_eV": 3.35}}, "structure": {"cell": {"a": 3.875, "c": 9.542}, "sites": [["Sr", "1a", 0, 0, 0], ["Mg", "2d", "1/3", "2/3", 0.3461], ["S", "1b", 0, 0, 0.5], ["S", "2d", "1/3", "2/3", 0.8029]], "relaxed_in": "r²SCAN", "starting_structure": "a calculated one from the Open Quantum Materials Database"}, "ground_state": {"method": "r²SCAN", "program": "our DFT code", "energy_above_hull_meV_per_atom": 76, "magnetic_order": "none"}, "notes_on_the_results": {"notes": ["Aligned by the mean electrostatic potential, HSE06's valence-band top lies 0.43 eV below r²SCAN's, and its conduction-band bottom 0.12 eV above r²SCAN's, whose gap is 2.99 eV with the supercell's settings. Unless it is said below, a deep level stays put while those edges move, so its depth changes by that edge's shift.", "The level (+2/+1) is shallow: no deeper state of its electron was found by a search that began in PBEsol, and a hydrogen-like model with a calculated band mass of 0.49 free-electron masses binds it by roughly 0.12 eV. The level (+1/0) is shallow: no deeper state of its electron was found by a search that began in PBEsol, and a hydrogen-like model with a calculated band mass of 0.49 free-electron masses binds it by roughly 0.031 eV.", "At a charge of +2, it has 4 S at 2.28 to 2.33 Å.", "These energies put the crystal 76 meV per atom above its competing phases of other formulas, so it is taken as level with them, which narrows the chemical potentials' range or fixes them.", "No run was made at a negative charge, since the search stops where PBEsol shows no level of the defect's own for more electrons, so such a state isn't ruled out.", "With the Fermi level less than 1.32 eV above the valence-band top its energy is below zero, so it would form until it had pushed the Fermi level back. No growth is in equilibrium with so unstable a crystal. Its own atoms' chemical potentials are on average 0.08 eV higher than those that are used, and one element's may be many times that, which would shift the formation energies, but not the levels."], "on_the_method": {"known_error": "This sort of defect wasn't checked systematically, but donors' levels deeper than 0.1 eV were 0.4 eV from measured ones on average, and anion vacancies' 0.6 eV; formation energies were 0.5 eV off for Schottky and Frenkel pairs, nearly all in halides, and a like calculation of neutral oxygen vacancies was 0.8 eV off."}}, "run_times": {"this_property": ["Our DFT code, r²SCAN single point (6 atoms, 72 k-points): 7 s on 4 vCPUs (Intel Xeon).", "Our DFT code, HSE06 single point with band energies (6 atoms, 50 k-points, bands at 2 k-points): 9 s on 16 vCPUs (AMD EPYC).", "Our DFT code, r²SCAN single point with band energies (6 atoms, 144 k-points, bands at 4 k-points): 8 s on 4 vCPUs (Intel Xeon).", "Our DFT code, r²SCAN DFPT Γ-point phonons, permittivity and Born charges with their ground state (6 atoms, 72 k-points, further k-points of its own for the field's response): 21 s on 4 vCPUs (Intel Xeon).", "pydefect, finite-size charge corrections, 5 runs: 1 to 3 s each on 4 vCPUs (AMD EPYC), summing to 12 s.", "Its runs, timed or not, include those on the perfect crystal, and any on an element, but not those behind its hull of competing phases."]}}